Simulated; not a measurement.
{"formula": "Y4AuSe2S", "space_group": "P2/m", "property": "plasma frequency and Fermi velocity", "method": {"name": "r²SCAN", "program": "The DFT code and BoltzTraP2 26.3.1", "known_error": "In our tests on 28 metals, its plasma frequencies missed the measured ones by 13% in the median and were mostly too high, most of all in the magnets Fe and FeSn, at 1.7 and 2.6 times the measured."}, "notes": ["BoltzTraP2 interpolated the bands from 793 irreducible k-points. The sums over the Fermi surface are at 300 K, without spin–orbit coupling. The plasma frequency is Drude's, unscreened. All electrons are taken to have one mean free path λ, which isn't calculated. Correlations that make electrons heavier are left out."], "values": {"plasma_frequency_eV": 2.91, "rms_fermi_velocity_1e5_m_per_s": 3.72, "resistivity_times_mean_free_path_1e-16_ohm_m2": 24.0, "lowest_plasma_frequency_eV": 2.5, "highest_plasma_frequency_eV": 3.15, "resistivity_times_mean_free_path_along_best_axis_1e-16_ohm_m2": 21.1, "resistivity_times_mean_free_path_along_worst_axis_1e-16_ohm_m2": 30.9}, "structure": {"cell": {"a": 7.128, "b": 3.986, "c": 7.139, "beta": 108.79}, "sites": [["Y", "2m", 0.2383, 0, 0.7441], ["Y", "2n", 0.2399, 0.5, 0.2474], ["Au", "1a", 0, 0, 0], ["Se", "1e", 0.5, 0.5, 0], ["Se", "1g", 0.5, 0, 0.5], ["S", "1f", 0, 0.5, 0.5]], "relaxed_in": "r²SCAN", "starting_structure": "a calculated one from the Alexandria database"}, "ground_state": {"method": "r²SCAN", "program": "dft", "energy_above_hull_meV_per_atom": 30, "magnetic_order": "none"}, "notes_on_the_results": {"notes": ["The plasma frequency is 3.15 eV at 18° from the normal to the bc plane, 3.04 along b and 2.50 at 18° from c, with a root mean square of 2.91. On their own k-mesh, these sums have 0.56 states per eV and atom at the Fermi level.", "The resistivity times λ is 21.1 × 10⁻¹⁶ Ω m² at 9° from the normal to the bc plane, 22.1 along b and 30.9 at 9° from c, with a harmonic mean of 24.0."]}, "run_times": {"this_property": ["r²SCAN single point with band energies, 5 runs (8 atoms, 240 k-points): from 9 s (bands at 113 k-points) to 20 s (bands at 793 k-points) on 16 vCPUs (AMD EPYC), summing to 72 s.", "BoltzTraP2, band interpolation and Boltzmann transport, 3 runs (8 atoms, 5 bands): from 3 s (113 irreducible k-points) to 4 s (793 irreducible k-points) on 4 vCPUs (AMD EPYC), summing to 11 s.", "Together these used 20 vCPU-minutes."]}}